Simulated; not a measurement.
{"formula": "Sr2MgBiSb", "space_group": "Cmc2_1", "property": "second-order optical susceptibility", "method": {"name": "r²SCAN perturbation theory to third order, for the electrons at low frequency with the ions held, on the structure from r²SCAN+rVV10", "program": "The DFT code, with our own scripts for the figures over directions", "known_error": "In our tests on CdTe, ZnGeP₂, GaAs and ZnO, whose gaps in r²SCAN are under 1.5 eV, the largest entries were 1.2, 1.2, 1.35 and 3.2 times those measured with infrared light (ZnO's by Zu et al., arXiv:2304.14532), and a smaller entry was far rougher."}, "notes": ["The response has local fields but no excitons, and keeps r²SCAN's own gap, which is about 1.2 eV on its k-mesh, though a mesh can miss the band edges.", "d is half of χ⁽²⁾, in Voigt's notation with x, y and z along a, b and c. Symmetry, and Kleinman's at low frequency, gives the entries that aren't listed, and all change sign in the inverted crystal.", "A powder's d is Kurtz and Perry's root mean square over orientations, which ignores phase matching. The largest d is a size, without its sign.", "If spin–orbit coupling, which this response leaves out, makes the real gap narrower than r²SCAN's is without it, the electrons' response is probably larger, and if it closes or inverts the gap these values don't hold.", "The tests that give the known error had no compound of Bi.", "The remaining notes are on the crystal's structure and ground state.", "Without spin–orbit coupling, the gap in r²SCAN+rVV10 of a compound of Pb, Bi or Po can be far wider than the real one, as it is in PbTe and Bi₂Te₃.", "With spin–orbit coupling a gap in r²SCAN+rVV10 is usually too narrow, so it needn't be nearer the real one than the gap without."], "values": {"powder_d_pm_per_V": 10.1, "largest_d_with_pump_and_harmonic_polarised_alike_pm_per_V": 15.2, "light_polarised_for_that_d": "at θ = 36° from z and φ = 90° from x", "d_pm_per_V": {"d33": -13.8, "d31": 10.1, "d32": -9.4}, "refractive_indices_for_light_polarised": {"along a": 3.029, "along b": 2.966, "along c": 3.0}, "miller_ratio_pm_per_V": 0.02}, "structure": {"cell": {"a": 4.802, "b": 17.878, "c": 8.069}, "sites": [["Sr", "4a", 0, 0.0297, 0], ["Sr", "4a", 0, 0.2056, 0.3367], ["Mg", "4a", 0, 0.4046, 0.1571], ["Bi", "4a", 0, 0.4336, 0.7879], ["Sb", "4a", 0, 0.1708, 0.7431]], "relaxed_in": "r²SCAN+rVV10", "starting_structure": "a calculated one from the Open Quantum Materials Database"}, "ground_state": {"method": "r²SCAN+rVV10", "program": "dft", "energy_above_hull_meV_per_atom": 1, "magnetic_order": "none"}, "notes_on_the_results": {"notes": ["Miller's ratio is the powder's d over the cube of the mean linear susceptibility. The run bounds its own numerical error at 0.04 pm/V in an entry of d."]}, "run_times": {"this_property": ["r²SCAN DFPT Raman tensors and χ⁽²⁾ with their ground state (10 atoms, 75 k-points, 726-point k-mesh for the density and further k-points of its own for the field's response): 19 min on 16 vCPUs (AMD EPYC)."]}}